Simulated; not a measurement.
{"material": "amorphous SiO₂/largely crystalline HfO₂ with an oxide layer of 75% Mo and 25% Dy", "family": "dipole layers between amorphous silica and largely crystalline hafnia", "design": {"dopant": "Mo", "codopant": "Dy", "share": 25}, "added_cations_1e14_per_cm2": {"Dy": 1.81, "Mo": 5.44}, "method": "Learned potentials made this structure. NEP89 quenched the two films, and PET-MAD relaxed them, and then, with every mass set to 25 u, melted the middle of the stack at 5000 K, held it at 3200 K for 4.5 ps, cooled it to 1400 K in 9 ps and then to 100 K, and relaxed it. r²SCAN in our DFT code at 500 eV (PAW, Γ point, dipole correction) then relaxed it for up to 12 steps, towards 0.12 eV/Å. Atoms tagged 0 stayed where the potentials put them, and those tagged 2 moved as one body. The undoped stacks' and crystalline oxides' values were calculated beforehand in our DFT code, with the same PAW files. A threshold shift is the vacuum step of a blank, which is the same stack with a layer of HfO₂, less this stack's. The learned potential is poor for open 4f shells, so it melted Y in place of Dy, and only the DFT relaxation tells the two apart. There Dy is trivalent, with its 4f electrons held in the core, so their levels are left out of the gap.", "check_against_measurements": "This method missed its check: for six elements, differences between mean shifts were 0.32 V off, where 0.25 was allowed and predicting no change gives 0.44. That supports a large change's direction, and not its size. The other quantities are unchecked. Measured with Dy alone, in other stacks: about −0.25 V from a 1 nm cap, of which an unknown share reached the interface (Van Elshocht et al., Journal of Vacuum Science and Technology B 27, 209, 2009). No measured shift was compared for Mo.", "limits": "There is no silicon channel, gate metal or fixed charge, and the layer was put at the interface by hand. The potentials have no explicit long-range electrostatics. PET-MAD's energies favour large dipoles more than r²SCAN's do, so it probably exaggerates differences between layers. The slab's free faces can set its gap. The melt's height is fixed by an assumed volume for each oxide, which the added thickness mostly repeats.", "note": "This is one small glass. Its step scatters from glass to glass by 0.6 to 1.2 V, depending on the layer, so only the mean of many is a prediction. A state's shares are as our DFT code divides it among the atoms, and another division would give other shares.", "caution": "Some of these results are doubtful; see the notes after them.", "zero_of_the_shifts": "The blank only adds HfO₂ to HfO₂, which should shift nothing, yet its vacuum step lies 0.26 ± 0.05 V from that of the stack with no layer, for an unknown cause. So the zero of these shifts is unsure by about that much, and those from the blank were mostly more negative than the measured ones. This layer's mean shift is negative from the blank and positive from the stack with no layer, so the calculation doesn't show which way it moves a threshold.", "threshold_shift_of_all_cells_V": {"mean": -0.153, "standard_error": 0.077, "cells": 123, "mean_from_the_stack_with_no_layer": 0.105}, "r2SCAN": {"vacuum_step_hafnia_less_silica_eV": -0.952, "slab_gap_eV": 2.584, "highest_filled_state_shares": {"O": 0.95, "Si": 0.0, "Hf": 0.05, "Mo": 0.0, "Dy": 0.0}, "lowest_empty_state_shares": {"O": 0.4, "Si": 0.0, "Hf": 0.04, "Mo": 0.55, "Dy": 0.0}, "threshold_shift_V": -0.278, "largest_force_left_eV_per_angstrom": 0.066, "dopants": {"Dy": {"effective_coordination_number": 5.61, "oxygen_bond_angstrom": 2.282, "share_of_its_oxygens_on_Si": 0.08, "share_of_its_oxygens_on_Hf": 0.33}, "Mo": {"effective_coordination_number": 4.03, "oxygen_bond_angstrom": 1.784, "share_of_its_oxygens_on_Si": 0.04, "share_of_its_oxygens_on_Hf": 0.6}}, "Si_O_Si_bridges": 47, "oxygens_on_one_Si": 2, "O_O_bonds": 0}, "structure_from_the_learned_potentials": {"cell_angstrom": [10.5, 10.5, 31.0], "elements": "O Si O O Si Si O O O O O Si O Si O Si O O Si O O O O Si Si O Si O Si O Si O O O Si Si O O Si O O O Si O Si O Si Si Si O O O Si Si O O O Si O O O O O O O Si O O O O O O O O O Hf Hf O O O O O O O O Hf O O O O O O O Hf O O O O O O Hf Hf O O O O Hf O Hf Hf O O O Hf Hf O O O O Hf O O O Hf O Hf O O O Hf Hf Hf O Hf O Hf O Hf Hf Hf Hf O O Hf Mo O O Dy O O Mo O O Dy Mo O O O O O O O O O O O O Mo O O O Mo Mo", "tags": "10000011001001100010110110111100101010111001000100110000111000100000101021221112222212211222121221111221111112211112122111212222222222111122111111111111111111111111111111111", "positions_angstrom": [[8.427, 9.417, 9.902], [5.124, 1.172, 6.502], [5.323, 3.706, 8.84], [8.865, 1.651, 6.205], [7.66, 2.62, 6.724], [10.136, 1.412, 7.176], [7.613, 1.354, 12.678], [3.731, 0.651, 10.595], [8.237, 4.099, 6.472], [4.528, 6.225, 8.846], [10.453, 8.158, 12.898], [8.641, 9.618, 8.332], [7.549, 8.554, 5.481], [3.647, 1.354, 12.08], [3.675, 2.959, 12.185], [0.167, 6.698, 8.866], [8.772, 8.165, 7.63], [3.753, 8.69, 9.308], [2.936, 10.042, 9.684], [9.89, 0.076, 8.054], [10.157, 4.108, 10.404], [5.008, 0.918, 12.826], [0.75, 8.021, 8.07], [9.696, 7.193, 11.898], [1.099, 0.535, 11.452], [2.434, 0.303, 8.366], [7.329, 8.624, 10.808], [8.123, 7.614, 11.748], [2.952, 4.349, 11.781], [3.213, 4.467, 10.203], [5.025, 7.752, 8.891], [9.002, 6.321, 5.662], [6.161, 1.75, 10.555], [10.246, 2.674, 8.204], [9.084, 1.646, 12.132], [6.013, 2.256, 9.037], [10.208, 0.427, 12.3], [3.163, 4.462, 7.443], [10.22, 2.615, 9.812], [1.426, 4.235, 12.254], [6.503, 9.747, 11.602], [3.552, 1.296, 6.122], [1.809, 5.321, 7.141], [2.21, 0.791, 12.649], [9.44, 5.14, 6.69], [1.423, 5.681, 8.694], [2.34, 0.419, 6.756], [10.342, 4.301, 12.019], [8.935, 7.883, 6.022], [7.305, 10.165, 7.608], [1.595, 9.748, 10.599], [9.664, 3.016, 12.766], [4.047, 4.688, 8.835], [1.264, 8.144, 6.521], [5.156, 1.198, 8.14], [0.493, 4.634, 6.42], [6.244, 7.835, 9.927], [6.323, 0.812, 11.88], [8.983, 1.816, 10.508], [9.471, 5.82, 8.168], [0.996, 1.225, 6.351], [10.416, 8.448, 5.618], [9.675, 5.666, 12.478], [2.024, 6.709, 6.274], [6.22, 2.295, 6.012], [6.49, 9.203, 6.56], [7.465, 2.416, 8.328], [5.609, 8.139, 7.415], [10.334, 7.107, 10.38], [2.268, 9.375, 6.234], [1.018, 1.824, 10.45], [5.518, 10.246, 5.825], [4.527, 4.919, 25.469], [7.242, 6.06, 14.718], [7.011, 10.168, 23.702], [8.486, 3.168, 25.088], [4.737, 6.742, 21.258], [2.156, 9.708, 20.581], [0.465, 0.526, 18.865], [1.761, 3.165, 23.703], [4.529, 8.417, 25.466], [7.008, 3.169, 23.706], [9.734, 3.177, 23.501], [4.529, 1.418, 25.466], [2.87, 7.13, 21.159], [5.896, 4.919, 23.996], [4.486, 10.17, 23.509], [5.519, 5.985, 19.404], [2.53, 8.252, 14.185], [1.761, 6.665, 23.705], [2.087, 1.413, 25.516], [9.781, 1.42, 25.455], [8.239, 6.104, 20.799], [0.648, 4.915, 23.988], [0.762, 6.201, 19.689], [7.341, 8.419, 25.517], [2.086, 4.913, 25.518], [0.47, 1.428, 21.799], [3.944, 6.112, 15.534], [5.648, 3.042, 19.763], [9.103, 8.455, 17.776], [0.651, 8.414, 23.986], [4.483, 6.67, 23.51], [5.657, 4.906, 21.812], [1.464, 0.595, 15.979], [2.361, 9.137, 17.829], [7.032, 4.732, 20.028], [7.253, 1.55, 18.597], [4.555, 5.815, 17.481], [0.651, 1.414, 23.985], [7.342, 1.417, 25.516], [3.711, 4.045, 17.85], [6.099, 1.666, 21.895], [0.161, 10.155, 20.836], [4.361, 3.1, 21.388], [2.087, 8.416, 25.516], [6.088, 4.57, 16.774], [7.01, 6.668, 23.706], [1.764, 10.166, 23.7], [9.755, 3.473, 17.729], [0.283, 4.885, 21.905], [10.299, 8.53, 19.431], [9.78, 4.92, 25.462], [10.027, 3.118, 21.371], [9.781, 8.417, 25.457], [8.487, 6.666, 25.09], [4.481, 3.173, 23.511], [9.734, 6.669, 23.501], [7.339, 4.918, 25.519], [3.232, 3.164, 25.095], [8.488, 10.166, 25.086], [5.898, 1.417, 23.995], [9.737, 10.169, 23.501], [3.234, 10.164, 25.092], [5.49, 8.444, 21.901], [1.96, 4.63, 18.902], [3.509, 1.35, 21.426], [2.014, 7.861, 19.51], [3.233, 6.664, 25.095], [5.899, 8.418, 23.994], [4.07, 10.003, 21.331], [0.251, 3.378, 19.529], [9.455, 1.655, 16.952], [10.037, 6.635, 21.261], [7.673, 5.359, 16.181], [0.885, 4.318, 17.234], [3.12, 1.411, 18.105], [5.204, 2.351, 17.656], [8.112, 3.042, 20.831], [2.843, 6.447, 18.311], [5.648, 9.034, 18.395], [5.261, 10.494, 17.519], [8.157, 4.436, 18.412], [0.512, 9.482, 14.453], [1.814, 0.314, 17.67], [4.308, 8.518, 19.603], [5.68, 0.053, 20.093], [6.715, 1.771, 15.829], [1.336, 5.836, 14.628], [7.784, 9.752, 16.817], [8.896, 4.14, 15.843], [2.952, 4.162, 20.6], [0.278, 8.416, 21.883], [8.404, 6.729, 17.146], [3.47, 5.666, 12.628], [7.288, 8.715, 19.007], [8.566, 0.351, 20.714], [2.81, 6.513, 14.212], [9.017, 0.319, 14.601], [5.427, 7.734, 17.207], [10.351, 8.827, 16.387], [7.091, 1.283, 20.349], [8.168, 0.806, 16.04]]}, "structure_after_r2SCAN": {"cell_angstrom": [10.5, 10.5, 31.0], "elements": "O Si O O Si Si O O O O O Si O Si O Si O O Si O O O O Si Si O Si O Si O Si O O O Si Si O O Si O O O Si O Si O Si Si Si O O O Si Si O O O Si O O O O O O O Si O O O O O O O O O Hf Hf O O O O O O O O Hf O O O O O O O Hf O O O O O O Hf Hf O O O O Hf O Hf Hf O O O Hf Hf O O O O Hf O O O Hf O Hf O O O Hf Hf Hf O Hf O Hf O Hf Hf Hf Hf O O Hf Mo O O Dy O O Mo O O Dy Mo O O O O O O O O O O O O Mo O O O Mo Mo", "tags": "10000011001001100010110110111100101010111001000100110000111000100000101021221112222212211222121221111221111112211112122111212222222222111122111111111111111111111111111111111", "positions_angstrom": [[8.425, 9.422, 9.899], [5.124, 1.172, 6.502], [5.323, 3.706, 8.84], [8.865, 1.651, 6.205], [7.66, 2.62, 6.724], [10.136, 1.412, 7.176], [7.634, 1.33, 12.697], [3.732, 0.585, 10.604], [8.237, 4.099, 6.472], [4.528, 6.225, 8.846], [10.603, 8.109, 12.868], [8.641, 9.618, 8.332], [7.549, 8.554, 5.481], [3.628, 1.267, 12.087], [3.604, 2.864, 12.169], [0.167, 6.698, 8.866], [8.772, 8.165, 7.63], [3.753, 8.69, 9.308], [2.917, 10.018, 9.673], [9.89, 0.076, 8.054], [10.191, 4.114, 10.397], [5.006, 0.889, 12.836], [0.75, 8.021, 8.07], [9.74, 7.195, 11.906], [1.067, 0.494, 11.416], [2.434, 0.303, 8.366], [7.342, 8.626, 10.816], [8.173, 7.663, 11.782], [2.972, 4.292, 11.779], [3.22, 4.447, 10.204], [5.025, 7.752, 8.891], [9.002, 6.321, 5.662], [6.152, 1.751, 10.564], [10.246, 2.674, 8.204], [9.088, 1.639, 12.103], [6.013, 2.256, 9.037], [10.161, 0.39, 12.196], [3.163, 4.462, 7.443], [10.231, 2.619, 9.812], [1.445, 4.291, 12.249], [6.506, 9.748, 11.602], [3.552, 1.296, 6.122], [1.809, 5.321, 7.141], [2.187, 0.677, 12.64], [9.44, 5.14, 6.69], [1.423, 5.681, 8.694], [2.34, 0.419, 6.756], [10.361, 4.302, 12.012], [8.935, 7.883, 6.022], [7.305, 10.165, 7.608], [1.567, 9.717, 10.556], [9.701, 2.996, 12.742], [4.047, 4.688, 8.835], [1.264, 8.144, 6.521], [5.156, 1.198, 8.14], [0.493, 4.634, 6.42], [6.249, 7.835, 9.934], [6.33, 0.811, 11.892], [8.964, 1.854, 10.486], [9.471, 5.82, 8.168], [0.996, 1.225, 6.351], [10.416, 8.448, 5.618], [9.682, 5.662, 12.468], [2.024, 6.709, 6.274], [6.22, 2.295, 6.012], [6.49, 9.203, 6.56], [7.465, 2.416, 8.328], [5.609, 8.139, 7.415], [10.328, 7.107, 10.37], [2.268, 9.375, 6.234], [1.026, 1.812, 10.447], [5.518, 10.246, 5.825], [5.153, 4.456, 25.427], [7.768, 5.601, 14.654], [7.637, 9.705, 23.659], [9.112, 2.706, 25.046], [5.316, 6.275, 21.237], [2.737, 9.317, 20.545], [1.058, 0.184, 18.86], [2.387, 2.702, 23.66], [5.155, 7.954, 25.424], [7.634, 2.706, 23.664], [10.36, 2.714, 23.459], [5.155, 0.955, 25.424], [3.481, 6.792, 21.134], [6.522, 4.456, 23.954], [5.113, 9.707, 23.467], [6.105, 5.568, 19.369], [2.868, 8.051, 14.204], [2.388, 6.202, 23.663], [2.713, 0.95, 25.474], [10.407, 0.958, 25.412], [8.834, 5.65, 20.784], [1.274, 4.453, 23.946], [1.343, 5.811, 19.686], [7.967, 7.957, 25.475], [2.712, 4.45, 25.476], [1.066, 0.989, 21.759], [4.32, 5.852, 15.554], [6.252, 2.606, 19.724], [9.643, 8.094, 17.718], [1.277, 7.951, 23.943], [5.109, 6.208, 23.468], [6.283, 4.445, 21.776], [1.99, 0.28, 15.96], [2.887, 8.758, 17.783], [7.627, 4.315, 19.971], [7.808, 1.115, 18.517], [5.11, 5.443, 17.443], [1.278, 0.952, 23.942], [7.968, 0.954, 25.474], [4.285, 3.671, 17.836], [6.732, 1.235, 21.854], [0.737, 9.718, 20.803], [4.978, 2.665, 21.356], [2.713, 7.954, 25.474], [6.648, 4.212, 16.757], [7.636, 6.205, 23.664], [2.39, 9.703, 23.657], [10.369, 3.135, 17.681], [0.9, 4.413, 21.868], [10.892, 8.184, 19.329], [10.406, 4.458, 25.42], [10.611, 2.663, 21.326], [10.408, 7.954, 25.415], [9.113, 6.204, 25.047], [5.108, 2.711, 23.469], [10.36, 6.206, 23.458], [7.966, 4.455, 25.477], [3.858, 2.701, 25.053], [9.114, 9.704, 25.044], [6.525, 0.955, 23.952], [10.363, 9.706, 23.458], [3.86, 9.702, 25.05], [6.097, 7.978, 21.842], [2.555, 4.242, 18.906], [4.152, 0.905, 21.39], [2.57, 7.481, 19.483], [3.859, 6.201, 25.053], [6.526, 7.956, 23.952], [4.666, 9.545, 21.286], [0.847, 3.0, 19.496], [10.004, 1.289, 17.004], [10.626, 6.161, 21.272], [8.237, 4.966, 16.136], [1.508, 3.972, 17.21], [3.674, 1.045, 18.074], [5.735, 1.955, 17.627], [8.713, 2.622, 20.743], [3.435, 6.064, 18.328], [6.23, 8.636, 18.336], [5.79, 10.097, 17.493], [8.755, 4.089, 18.351], [0.918, 9.321, 14.425], [2.365, -0.053, 17.642], [4.891, 8.142, 19.522], [6.279, -0.368, 20.05], [7.201, 1.463, 15.867], [1.647, 5.669, 14.753], [8.292, 9.392, 16.765], [9.469, 3.746, 15.803], [3.609, 3.804, 20.599], [0.882, 7.956, 21.812], [9.001, 6.365, 17.031], [3.639, 5.502, 12.666], [7.88, 8.334, 18.966], [9.158, -0.054, 20.652], [3.125, 6.31, 14.304], [9.446, 0.146, 14.608], [6.046, 7.327, 17.147], [10.838, 8.566, 16.314], [7.677, 0.867, 20.281], [8.655, 0.509, 16.107]]}, "notes_on_the_results": {"known_limit": "Where our DFT code holds a lanthanide's 4f shell in the core, it uses pslibrary's PAW files with an added f projector. That projector was set by agreement with VASP, so a repeat in VASP isn't wholly independent. "}, "run_times": ["melt and quench of 2 cells with the learned potential PET-MAD, 64 runs (173 atoms): 3,286 to 8,444 s each on 4 vCPUs (AMD EPYC, Intel Xeon).", "r²SCAN relaxation in our DFT code, 126 runs (173 atoms): 131 to 970 s each on 16 vCPUs (AMD EPYC, Intel Xeon).", "HSE06 single point in our DFT code, 4 runs (173 atoms): 811 to 1,374 s each on 16 vCPUs (AMD EPYC, Intel Xeon)."]}